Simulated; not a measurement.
{"fragment": "SiBr2I2", "formula": "SiBr2I2", "face": "C54-TiSi₂(131)", "about": "Part of a network of reactions for the thermal atomic layer deposition of TiSi2 on itself. The slab was cut from the crystal at rev-vdW-DF2's lattice (a = 4.805, b = 8.267, c = 8.541 Å), and is 7.5 Å thick, with its lowest 50% of atoms held and Si and Ti outermost. In rev-vdW-DF2 its surface energy is 10% above that of the lowest face that was tried, (111), at chemical potentials midway between those of the film's equilibria with its two neighbouring solids. In rev-vdW-DF2's tests of this slab with Cl, CO and an adatom, a finer k-mesh than the energies' moved an energy of adsorption by up to 0.01 eV (0.8%), a wider cell (where the site was the same) by 0.008 eV (0.5%), and more held layers by 0.01 eV (0.7%), where the percentages are of those energies' mean size. By rev-vdW-DF2's static energies this ending would take up more Si even at the film's Si-poor limit, so a lone fragment here binds to a face that would probably be partly covered. The film is taken to be this form of the crystal, though it may grow in another, or be amorphous.", "method": "Plane-wave PAW DFT. rev-vdW-DF2 made the structures and vibrations, from starts that learned potentials proposed, and r²SCAN+rVV10, optB88-vdW and RPBE are single points on those structures. optB88-vdW is close kin to rev-vdW-DF2, so their agreement shows little, and RPBE has no dispersion, so it binds large fragments too weakly. A star marks what is adsorbed. Each fragment is alone in its cell on a clean face, where a film that grows is crowded and rough. Energies are electronic, with no zero-point energy unless they say so. The slab is Ti24Si48, with its lowest 36 atoms held, in a cell of 1.11 nm² by 25 Å, with a dipole correction. Its k-mesh is 2×2 shifted for structures and 3×3 shifted for energies, which are extrapolated from a Gaussian smearing of 0.2 eV. Each energy had a search for lower electronic states. rev-vdW-DF2's also tested for a magnet, and the other methods have spin only where it found one. Free molecules and solids were relaxed in rev-vdW-DF2 too, in cells and meshes of their own, and each method has one cutoff for them and the slab. Atoms count as bonded within 1.22 times the sum of their covalent radii plus 0.1 Å, and hollows of different stacking aren't told apart. Wavenumbers are with the slab held still, so by the reduced mass the stretch of a bond to one of its atoms is too low, by up to about half where that atom is much the lighter.", "search": "The learned potential PET-MAD relaxed 112 starts, which were made by bringing the free molecule down onto the face, and as that could put its centre on the slab, 72 more that were docked. It then tried 96 changes to the lowest. Another learned potential relaxed 144 more starts. DFT relaxed 5 of the proposed structures.", "known_errors": ["Against 9 binding energies of H, O and small molecules on Ru, Rh and Ir, derived from measurements, the mean absolute error was 0.33 eV (29% of the mean size) in rev-vdW-DF2, 0.49 (43%) in r²SCAN+rVV10, 0.33 (29%) in optB88-vdW and 0.29 (25%) in RPBE. In rev-vdW-DF2, all of them were too strong. RPBE's error is mostly that of NH₃ and two alkanes, which it binds too weakly or not at all. In rev-vdW-DF2, 7 differences between them of over 0.2 eV (0.61 on average) were 25% off, and 100% had the right sign. So rev-vdW-DF2 missed our pass mark (0.2 eV and 25%, with differences under 50% off and 85% right in sign). Trends between faces are barely tested. No measured case had a halogen, a precursor or a large ligand, or was on Mo or a compound.", "A random 75 early fragments were searched again, about three times as hard and from another seed. In rev-vdW-DF2 that found a state over 0.1 eV lower (3% of a mean formation energy) in 6 of them, by at most 0.8 eV. The larger ones among them had had about 50 to 65 starts on PET-MAD, where later ones have 112."], "first_starts_that_became_something_else_on_PET-MAD": {"SiBr2I* + I*": 46, "SiI* + 2 Br* + I*": 13, "SiBrI2* + Br*": 12, "SiBr* + Br* + 2 I*": 12, "others": 9}, "outcome": "No minimum was found in which it stays whole. In rev-vdW-DF2 the lowest of its starts relaxed to SiBr2* + 2 I*.", "doubts": ["Some of these results are doubtful; see the notes after them."], "notes_on_the_results": {"doubts": ["It has a pose in rev-vdW-DF2 that counts as broken, though its Si–Br distance is only 3.00 Å, so whether it stays whole depends on where a bond is taken to end."]}, "run_times": ["a search for a fragment's poses with the learned potential PET-MAD (77 atoms): 1,391 s on 16 vCPUs (Intel Xeon).", "relaxations with a learned potential, and not DFT (77 atoms): 28 s on one shared H100.", "rev-vdW-DF2 relaxation of a slab, 6 runs (72 to 77 atoms): 31 to 316 s each on 16 vCPUs (AMD EPYC).", "rev-vdW-DF2 single point on a slab, with a search for lower electronic states, 2 runs (72 atoms): 14 to 344 s each on 16 vCPUs (AMD EPYC).", "r²SCAN+rVV10 single point on a slab, with a search for lower electronic states (72 atoms): 104 s on 16 vCPUs (AMD EPYC).", "optB88-vdW single point on a slab, with a search for lower electronic states (72 atoms): 31 s on 16 vCPUs (AMD EPYC).", "RPBE single point on a slab, with a search for lower electronic states (72 atoms): 40 s on 16 vCPUs (Intel Xeon)."]}